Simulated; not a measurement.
{"formula": "C18H18N8Pd", "space_group": "P-1", "property": "electric field gradients and quadrupole couplings", "method": {"name": "r²SCAN+rVV10", "program": "dft", "known_error": "In our tests on 74 crystals, 83 quadrupole couplings of various elements lay typically 10% from the measured ones, and within 25% four times in five, though small ones can be far off."}, "notes": ["The gradients are for atoms at rest. Vzz is the tensor's principal value of largest size. A coupling is the size of eQVzz/h, for the isotope's tabulated quadrupole moment Q (Stone, IAEA, INDC(NDS)-0833, 2021). A site's number counts its element's sites in the structure's order.", "Our tests had no ²H, and no ¹⁴N in a molecule. Where water or a CH₃, NH₃ or NH₄ group turns, a measured coupling is an average, and can be far smaller.", "The remaining notes are on the crystal's structure and ground state.", "In a crystal of molecules, the gap in r²SCAN+rVV10 was typically 35 to 45% narrower than by G₀W₀ in our tests."], "caution": "Some of these results are doubtful; see the notes after them.", "structure": {"cell": {"a": 4.541, "b": 9.453, "c": 10.408, "alpha": 69.39, "beta": 87.15, "gamma": 78.13}, "sites": [["Pd", "1a", 0, 0, 0], ["C", "2i", 0.0051, 0.1467, 0.566], ["C", "2i", 0.0424, 0.3471, 0.1706], ["C", "2i", 0.0619, 0.0747, 0.7065], ["C", "2i", 0.1207, 0.474, 0.2138], ["C", "2i", 0.2496, 0.7378, 0.4785], ["C", "2i", 0.3128, 0.2287, 0.1688], ["C", "2i", 0.3111, 0.9509, 0.7702], ["C", "2i", 0.3686, 0.7716, 0.2444], ["C", "2i", 0.4388, 0.6964, 0.383], ["N", "2i", 0.1233, 0.8827, 0.201], ["N", "2i", 0.3239, 0.8954, 0.9083], ["N", "2i", 0.4358, 0.2201, 0.051], ["N", "2i", 0.463, 0.1246, 0.2831], ["H", "2i", 0.0639, 0.6043, 0.9314], ["H", "2i", 0.0756, 0.4337, 0.7963], ["H", "2i", 0.1203, 0.7094, 0.7597], ["H", "2i", 0.1608, 0.1118, 0.4949], ["H", "2i", 0.2037, 0.4275, 0.3204], ["H", "2i", 0.2955, 0.5256, 0.1492], ["H", "2i", 0.3027, 0.6814, 0.5872], ["H", "2i", 0.3586, 0.3921, 0.5856], ["H", "2i", 0.5066, 0.7452, 0.1643]], "relaxed_in": "r²SCAN+rVV10", "starting_structure": "a measured one from the Crystallography Open Database"}, "values": {"sites": {"Pd": {"Vzz_1e21_V_per_m2": null}, "C1": {"Vzz_1e21_V_per_m2": 2.98, "asymmetry": 0.29}, "C2": {"Vzz_1e21_V_per_m2": -0.88, "asymmetry": 0.72}, "C3": {"Vzz_1e21_V_per_m2": -2.55, "asymmetry": 0.82}, "C4": {"Vzz_1e21_V_per_m2": 0.69, "asymmetry": 0.18}, "C5": {"Vzz_1e21_V_per_m2": 3.84, "asymmetry": 0.04}, "C6": {"Vzz_1e21_V_per_m2": -1.81, "asymmetry": 0.68}, "C7": {"Vzz_1e21_V_per_m2": -1.1, "asymmetry": 0.05}, "C8": {"Vzz_1e21_V_per_m2": -3.24, "asymmetry": 0.99}, "C9": {"Vzz_1e21_V_per_m2": 2.57, "asymmetry": 0.13}, "N1": {"Vzz_1e21_V_per_m2": -3.7, "asymmetry": 0.3, "Vzz_axis": "at 55° to its shortest bond (to C)", "isotope": "14N", "quadrupole_coupling_size_MHz": 1.83, "highest_NQR_line_MHz": 1.51}, "N2": {"Vzz_1e21_V_per_m2": 4.8, "asymmetry": 0.24, "Vzz_axis": "at 21° to its shortest bond (to N)", "isotope": "14N", "quadrupole_coupling_size_MHz": 2.37, "highest_NQR_line_MHz": 1.92}, "N3": {"Vzz_1e21_V_per_m2": -8.37, "asymmetry": 0.65, "Vzz_axis": "at 38° to its shortest bond (to C)", "isotope": "14N", "quadrupole_coupling_size_MHz": 4.14, "highest_NQR_line_MHz": 3.78}, "N4": {"Vzz_1e21_V_per_m2": -7.35, "asymmetry": 0.15, "Vzz_axis": "at 52° to its shortest bond (to C)", "isotope": "14N", "quadrupole_coupling_size_MHz": 3.63, "highest_NQR_line_MHz": 2.86}, "H1": {"Vzz_1e21_V_per_m2": 2.79, "asymmetry": 0.02, "isotope": "2H", "quadrupole_coupling_size_MHz": 0.193, "highest_NQR_line_MHz": 0.145}, "H2": {"Vzz_1e21_V_per_m2": 2.84, "asymmetry": 0.03, "isotope": "2H", "quadrupole_coupling_size_MHz": 0.196, "highest_NQR_line_MHz": 0.148}, "H3": {"Vzz_1e21_V_per_m2": 2.75, "asymmetry": 0.03, "isotope": "2H", "quadrupole_coupling_size_MHz": 0.19, "highest_NQR_line_MHz": 0.144}, "H4": {"Vzz_1e21_V_per_m2": 2.65, "asymmetry": 0.06, "isotope": "2H", "quadrupole_coupling_size_MHz": 0.183, "highest_NQR_line_MHz": 0.14}, "H5": {"Vzz_1e21_V_per_m2": 2.82, "asymmetry": 0.02, "isotope": "2H", "quadrupole_coupling_size_MHz": 0.195, "highest_NQR_line_MHz": 0.147}, "H6": {"Vzz_1e21_V_per_m2": 2.74, "asymmetry": 0.03, "isotope": "2H", "quadrupole_coupling_size_MHz": 0.189, "highest_NQR_line_MHz": 0.143}, "H7": {"Vzz_1e21_V_per_m2": 2.88, "asymmetry": 0.06, "isotope": "2H", "quadrupole_coupling_size_MHz": 0.199, "highest_NQR_line_MHz": 0.152}, "H8": {"Vzz_1e21_V_per_m2": 2.89, "asymmetry": 0.07, "isotope": "2H", "quadrupole_coupling_size_MHz": 0.2, "highest_NQR_line_MHz": 0.153}, "H9": {"Vzz_1e21_V_per_m2": 2.53, "asymmetry": 0.09, "isotope": "2H", "quadrupole_coupling_size_MHz": 0.175, "highest_NQR_line_MHz": 0.135}}}, "ground_state": {"method": "r²SCAN+rVV10", "program": "dft", "energy_above_hull_meV_per_atom": 184, "magnetic_order": "none"}, "notes_on_the_results": {"notes": ["In 10²¹ V/m², Vzz comes out as +6.95 (asymmetry 0.99) at Pd. That isn't given as a value, since it's what is left of large parts that cancel, on which our codes have disagreed.", "By Löwdin's projections, N2's p orbital along the axis of Vzz holds 1.07 electrons, and the two across it 1.38 each on average; N3's p orbital along the axis of Vzz holds 1.54 electrons, and the two across it 1.13 each on average; N4's p orbital along the axis of Vzz holds 1.58 electrons, and the two across it 1.19 each on average. These counts move charge from anions to cations, so they compare only between sites with like neighbours, and to about 0.03 electron. In our tests such counts followed large changes of a gradient, but not always those of about 10%.", "Where the asymmetry is near 1, Vzz's sign and axis say little.", "The remaining notes are on the crystal's structure and ground state.", "Its volume ends 6% smaller than in the measured structure from which it began. The calculation leaves out thermal and zero-point expansion."]}, "run_times": {"this_property": ["r²SCAN+rVV10 single point with electric field gradients (45 atoms, 96 k-points): 19 s on 16 vCPUs (AMD EPYC).", "r²SCAN+rVV10 single point (45 atoms, 96 k-points): 28 s on 16 vCPUs (AMD EPYC).", "Together these used 13 vCPU-minutes."]}}